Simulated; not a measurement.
{"formula": "Ca5Ta4O15", "space_group": "P-3m1", "property": "electric field gradients and quadrupole couplings", "method": {"name": "r²SCAN", "program": "dft", "known_error": "In our tests on 74 crystals, 83 quadrupole couplings of various elements lay typically 10% from the measured ones, and within 25% four times in five, though small ones can be far off."}, "notes": ["The gradients are for atoms at rest. Vzz is the tensor's principal value of largest size. A coupling is the size of eQVzz/h, for the isotope's tabulated quadrupole moment Q (Stone, IAEA, INDC(NDS)-0833, 2021). A site's number counts its element's sites in the structure's order.", "Spin–orbit coupling is left out, which can move the gradients at and beside Ta. In our tests it moved some heavy elements' by next to nothing, and Bi's in Bi₂Se₃ by over half.", "The remaining notes are on the crystal's structure and ground state.", "In a wide-gap oxide of Ti, V, Nb, Ta, Mo or W, the gap in r²SCAN is typically 0 to 15% below the measured edge of absorption, by our tests.", "With spin–orbit coupling a gap in r²SCAN is usually too narrow, so it needn't be nearer the real one than the gap without."], "caution": "Some of these results are doubtful; see the notes after them.", "values": {"sites": {"Ca1": {"Vzz_1e21_V_per_m2": -1.08, "asymmetry": 0.0, "isotope": "43Ca", "quadrupole_coupling_size_MHz": 1.06, "highest_NQR_line_MHz": 0.228}, "Ca2": {"Vzz_1e21_V_per_m2": -1.6, "asymmetry": 0.0, "isotope": "43Ca", "quadrupole_coupling_size_MHz": 1.57, "highest_NQR_line_MHz": 0.337}, "Ca3": {"Vzz_1e21_V_per_m2": -1.15, "asymmetry": 0.0, "isotope": "43Ca", "quadrupole_coupling_size_MHz": 1.13, "highest_NQR_line_MHz": 0.242}, "Ta1": {"Vzz_1e21_V_per_m2": 16.5, "asymmetry": 0.0, "isotope": "181Ta", "quadrupole_coupling_size_MHz": 1267, "highest_NQR_line_MHz": 271}, "Ta2": {"Vzz_1e21_V_per_m2": 8.33, "asymmetry": 0.0, "isotope": "181Ta", "quadrupole_coupling_size_MHz": 639, "highest_NQR_line_MHz": 137}, "O1": {"Vzz_1e21_V_per_m2": -1.34, "asymmetry": 0.9, "Vzz_axis": "at 77° to its shortest bond (to Ta)", "isotope": "17O", "quadrupole_coupling_size_MHz": 0.831, "highest_NQR_line_MHz": 0.223}, "O2": {"Vzz_1e21_V_per_m2": 0.91, "asymmetry": 0.2, "Vzz_axis": "towards a neighbouring Ta", "isotope": "17O", "quadrupole_coupling_size_MHz": 0.563, "highest_NQR_line_MHz": 0.168}, "O3": {"Vzz_1e21_V_per_m2": -2.39, "asymmetry": 0.5, "Vzz_axis": "at 35° to its shortest bond (to Ta)", "isotope": "17O", "quadrupole_coupling_size_MHz": 1.48, "highest_NQR_line_MHz": 0.425}}}, "structure": {"cell": {"a": 5.575, "c": 11.34}, "sites": [["Ca", "1a", 0, 0, 0], ["Ca", "2d", "1/3", "2/3", 0.2385], ["Ca", "2d", "1/3", "2/3", 0.5463], ["Ta", "2c", 0, 0, 0.319], ["Ta", "2d", "1/3", "2/3", 0.8951], ["O", "3e", 0.5, 0, 0], ["O", "6i", 0.1625, 0.8375, 0.8058], ["O", "6i", 0.1723, 0.8277, 0.3941]], "relaxed_in": "r²SCAN", "starting_structure": "a calculated one from the Materials Project"}, "ground_state": {"method": "r²SCAN", "program": "dft", "energy_above_hull_meV_per_atom": 90, "magnetic_order": "none"}, "notes_on_the_results": {"notes": ["By Löwdin's projections, O1's p orbital along the axis of Vzz holds 1.71 electrons, and the two across it 1.66 each on average; O2's p orbital along the axis of Vzz holds 1.64 electrons, and the two across it 1.69 each on average; O3's p orbital along the axis of Vzz holds 1.67 electrons, and the two across it 1.64 each on average. These counts move charge from anions to cations, so they compare only between sites with like neighbours, and to about 0.03 electron. In our tests an imbalance of under 0.2 electron followed the gradient poorly.", "Where the asymmetry is near 1, Vzz's sign and axis say little.", "The remaining notes are on the crystal's structure and ground state.", "Another structure of this formula, one built by analogy with a form of Sr₅Ta₄O₁₅, in space group P-3c1, lies 88 meV per atom below the crystal."]}, "run_times": {"this_property": ["r²SCAN single point with electric field gradients (24 atoms, 196 k-points): 8 s on 16 vCPUs (AMD EPYC).", "r²SCAN single point (24 atoms, 196 k-points): 11 s on 16 vCPUs (AMD EPYC).", "Together these used 5.1 vCPU-minutes."]}}